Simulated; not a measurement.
{"formula": "Sr(NO3)2", "space_group": "Pa-3", "property": "dielectric response", "method": {"name": "r²SCAN perturbation theory, at 0 K", "program": "dft", "known_error": "In our tests against measurements, in r²SCAN, electronic permittivities of main-group and closed-shell compounds were typically 4% too high (65 crystals), and static ones under 20 were 4% off (85, mostly measured at room temperature)."}, "notes": ["The indices and the reflectance, at normal incidence, hold well below the gap and above the vibrations, and the polarisability is by Clausius and Mossotti's relation.", "Tensors have x along a and y in the plane of a and b, and a Born tensor is that of the atom at its site's listed position, with a row for each direction of the field.", "The listed frequencies are harmonic, at Γ and transverse, with each degenerate set given once. Stability away from Γ wasn't calculated.", "The remaining notes are on the crystal's structure and ground state.", "The gap in r²SCAN is typically 20 to 30% too narrow, by our tests."], "structure": {"cell": {"a": 7.767}, "sites": [["Sr", "4a", 0, 0, 0], ["N", "8c", 0.3412, 0.3412, 0.3412], ["O", "24d", 0.0273, 0.7296, 0.7806]], "relaxed_in": "r²SCAN", "starting_structure": "a measured one from the Crystallography Open Database"}, "values": {"static_permittivity": 5.63, "electronic_permittivity": 2.47, "ionic_permittivity": 3.16, "refractive_index": 1.57, "principal_refractive_indices": [1.572, 1.572, 1.572], "birefringence": 0.0, "reflectance_below_the_gap": 0.05, "electronic_polarisability_Å3_per_formula_unit": 9.21, "static_permittivity_tensor": [[5.63, 0, 0], [0, 5.63, 0], [0, 0, 5.63]], "electronic_permittivity_tensor": [[2.47, 0, 0], [0, 2.47, 0], [0, 0, 2.47]], "born_charges_e": [{"site": "Sr", "mean": 2.48, "tensor": [[2.48, -0.26, -0.13], [-0.13, 2.48, -0.26], [-0.26, -0.13, 2.48]]}, {"site": "N", "mean": 1.94, "tensor": [[1.94, -0.75, -0.97], [-0.97, 1.94, -0.75], [-0.75, -0.97, 1.94]]}, {"site": "O", "mean": -1.06, "tensor": [[-1.34, 0.52, -0.46], [0.63, -0.96, -0.04], [-0.39, -0.11, -0.88]]}], "infrared_active_frequencies_cm-1": [62, 113, 116, 133, 162, 172, 193, 222, 742, 744, 814, 1082, 1385, 1460], "permittivity_that_each_adds": [0.14, 1.0, 0.19, 0.16, 1.37, 0.01, 0.0, 0.02, 0.0, 0.01, 0.01, 0.0, 0.25, 0.02], "other_optical_frequencies_cm-1": [69, 73, 97, 99, 113, 132, 145, 160, 163, 170, 172, 177, 181, 195, 196, 211, 741, 743, 745, 748, 814, 816, 817, 1082, 1083, 1083, 1397, 1430, 1444, 1452], "highest_polar_longitudinal_frequency_cm-1": 1480}, "measured": ["The measured static permittivity is 5.33, at 292 K, by dielectric measurement at 200 kHz (quoted by Young and Frederikse, Journal of Physical and Chemical Reference Data, 1973).", "The measured refractive index is 1.587 (Swanson and Tatge, 1953).", "A static permittivity can change greatly with temperature where a phonon is soft.", "An index that is measured with visible or near-infrared light lies above its long-wavelength limit, and the more so the nearer the light is to the gap.", "Measured: electronic permittivity 2.46.", "Measured: refractive index 1.586 (single crystal, at 589 nm).", "Measured: refractive index 1.5878 (cubic, at 589 nm).", "Measured: refractive index 1.567 (cubic, at 589 nm).", "Measured: static permittivity 5.18 (Sr(NO3)2 structure, single crystal, 298 K).", "Measured: static permittivity 5.33 (cubic, at 167 kHz)."], "ground_state": {"method": "r²SCAN", "program": "dft", "energy_above_hull_meV_per_atom": 0, "magnetic_order": "none"}, "notes_on_the_results": {"notes": ["Of the 3.16 that the ions add to the mean permittivity, 1.37 comes from the vibration at 162 cm⁻¹ (kinetic energy 51% O, 36% Sr and 13% N) and 1.00 from that at 113 cm⁻¹ (52% O, 35% Sr and 13% N). The lowest vibration that adds 0.1 or more is at 62 cm⁻¹ (50% O and 40% Sr), and adds 0.14. The polar vibrations' mean frequency, weighted by what each adds and taken over inverse squares, is 129 cm⁻¹.", "The lowest optical vibration's kinetic energy is 50% O and 40% Sr, and the highest one's 71% N and 29% O.", "The structure's symmetry forbids piezoelectricity."]}, "run_times": {"this_property": ["r²SCAN DFPT Γ-point phonons, permittivity and Born charges with their ground state (36 atoms, 3×3×3 k-mesh, 3×3×3 k-mesh for the density and further k-points of its own for the field's response): 47 s on 16 vCPUs (AMD EPYC)."]}}